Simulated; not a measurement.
{"formula": "InGaSn4", "space_group": "Immm", "property": "Mössbauer parameters", "of": {"nucleus": "119Sn"}, "method": {"name": "r²SCAN", "program": "dft", "known_error": "In our tests its isomer shifts missed 27 measured ones by 0.12 mm/s on average, and its splittings were typically a quarter off, and too large for tin(II)."}, "notes": ["The parameters are for atoms at rest. Velocities are for the γ ray of 23.87 keV. The splitting has the sign of eQVzz, for the excited level's tabulated quadrupole moment Q of −132 mb (Stone, IAEA, INDC(NDS)-0833, 2021).", "The isomer shift is against CaSnO₃ or SnO₂, from the density at the nucleus by a straight line that is fitted to the measured shifts of 27 sites. How well it ranks similar crystals hasn't been tested.", "Spin–orbit coupling is left out, which can move the gradients at and beside In and Sn. In our tests it moved some heavy elements' by next to nothing, and Bi's in Bi₂Se₃ by over half.", "The remaining notes are on the crystal's structure and ground state.", "r²SCAN puts grey tin, the reference for Sn, about 0.1 eV per atom too far below white tin, the metal (against the real difference in Mehl et al., arXiv:2010.07168). So a metal's formation energy can be about 0.1 eV too high for each Sn atom, as our fit to measured intermetallics also finds, with a wide scatter. That changes its energy above the hull only where elemental Sn is a competing phase."], "values": {"sites": {"Sn": {"isomer_shift_mm_per_s": 2.59, "quadrupole_splitting_mm_per_s": 0.28, "Vzz_1e21_V_per_m2": -3.4, "asymmetry": 0.2, "Vzz_axis": "along b (towards a neighbouring Sn)"}}}, "structure": {"cell": {"a": 5.505, "b": 6.213, "c": 9.117}, "sites": [["In", "2a", 0, 0, 0], ["Ga", "2d", 0.5, 0, 0.5], ["Sn", "8l", 0, 0.2496, 0.3301]], "relaxed_in": "r²SCAN", "starting_structure": "a calculated one from the Alexandria database"}, "ground_state": {"method": "r²SCAN", "program": "dft", "energy_above_hull_meV_per_atom": 172, "magnetic_order": "none"}, "notes_on_the_results": {"notes": ["At Sn, a coarser mesh of k-points changes the quadrupole splitting by 0.03 mm/s.", "By Löwdin's projections, Sn's valence shell holds 1.55 s and 2.38 p electrons, of which the p orbital along the axis of Vzz holds 0.82 electrons, and the two across it 0.78 each on average. These counts move charge from anions to cations, so they compare only between sites with like neighbours, and to about 0.03 electron. In our tests an imbalance of under 0.2 electron followed the gradient poorly. In a few test crystals an s electron was worth about +3.6 mm/s of shift, and a p electron −0.4.", "The remaining notes are on the crystal's structure and ground state.", "The crystal's relaxation began in space group C2/m with 6 atoms in the primitive cell, and ended within 0.03 Å of the higher symmetry of space group Immm."]}, "run_times": {"this_property": ["r²SCAN single point with electric field gradients, 2 runs (6 atoms): 20 s (1,296 k-points) and 24 s (2,535 k-points) on 16 vCPUs (AMD EPYC).", "r²SCAN single point (6 atoms, 576 k-points): 40 s on 4 vCPUs (AMD EPYC).", "Together these used 14 vCPU-minutes."]}}